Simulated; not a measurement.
{"formula": "Nb4B3C2", "space_group": "Cmcm", "property": "surface energy and work function", "of": {"face": "(0 0 1)", "termination": "Nb4B3C2, with Nb4B3C2 at 1.57 Å beneath it as cut"}, "method": {"name": "r²SCAN on a slab", "program": "dft", "known_error": "In our r²SCAN tests, work functions were 0.2 eV too low on average and up to 0.7 (37 faces of 16 crystals), and five elements' mean surface energies within 21% of measurement; compounds' are untested."}, "notes": ["The surface stress is rough: in our test on one face of a metal, it went from 0.8 to 1.9 N/m with the mesh and the thickness.", "The cut breaks 34.4 Nb–Nb (3.05 to 3.23 Å), 19.7 Nb–B (2.38 to 2.44 Å), 13.1 Nb–C (2.26 Å) and 4.9 B–B (1.80 to 1.84 Å) bonds per nm², for the two new faces together.", "The slab is bare and stoichiometric. A learned potential (PET-OMat) chose its cut and starting positions, from which r²SCAN relaxed it. A reconstruction may have been missed, and no other thickness was tried."], "structure": {"cell": {"a": 3.24, "b": 37.634, "c": 3.141}, "sites": [["Nb", "4c", 0, 0.0358, 0.25], ["Nb", "4c", 0, 0.6618, 0.25], ["Nb", "4c", 0, 0.7807, 0.25], ["Nb", "4c", 0, 0.8946, 0.25], ["B", "4c", 0, 0.4398, 0.25], ["B", "4c", 0, 0.4882, 0.25], ["B", "4c", 0, 0.5856, 0.25], ["C", "4c", 0, 0.7201, 0.25], ["C", "4c", 0, 0.8382, 0.25]], "relaxed_in": "r²SCAN", "starting_structure": "a measured one from the Crystallography Open Database", "slab": {"atoms": 72, "thickness_A": 12.6, "surface_cell": {"a": 3.24, "b": 18.89, "gamma": 85.1}}}, "values": {"surface_energy_J_per_m2": 3.12, "work_function_eV": 3.91, "tensile_surface_stress_averaged_over_directions_N_per_m": 2.1, "outer_atoms_move_out_from_slab_middle_A": {"Nb": {"least": -0.22, "greatest": -0.04}, "B": -0.07, "C": -0.05}}, "ground_state": {"method": "r²SCAN", "program": "dft", "energy_above_hull_meV_per_atom": 0, "magnetic_order": "none"}, "run_times": {"this_property": ["The learned potential PET-OMat, first guess at the structure, which DFT may not use (18 atoms): 8 s on 4 vCPUs (AMD EPYC).", "The learned potential PET-OMat, screening and relaxations of candidate slabs, 4 runs: from 34 s (at most 112 atoms, 1 face) to 3.5 min (at most 112 atoms, 13 faces) on 16 vCPUs (AMD EPYC), summing to 7.0 min.", "r²SCAN relaxation in a fixed cell (18 atoms, 144 k-points, cell with vacuum, 6 steps): 22 s on 4 vCPUs (AMD EPYC 9R05).", "r²SCAN relaxation in a fixed cell, 2 runs (72 atoms, 24 k-points, cell with vacuum): 76 s (6 steps) and 1.7 min (7 steps) on 16 vCPUs (AMD EPYC).", "r²SCAN single point, 6 runs: from 18 s (18 atoms, 306 k-points, cell with vacuum) to 90 s (72 atoms, 51 k-points, cell with vacuum) on 16 vCPUs, summing to 4.8 min.", "Together these used 4.0 vCPU-hours.", "These runs were for 3 cuts of its faces together."]}}